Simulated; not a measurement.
{"formula": "MnCu7Al4", "space_group": "P-1", "property": "orbital make-up of the electronic states", "method": {"name": "r²SCAN, with Löwdin's projections of the states", "program": "our DFT code", "known_error": "In our tests on 61 crystals, our DFT code and VASP agreed within 0.05 eV on a centre and 1 point on a share nine times in ten, but another choice of orbitals often changes a share by 10 to 60% of itself, and typically moves a centre by 0.1 eV, or by 0.3 for an early metal's d and 0.7 for a metal's p."}, "notes": ["Our DFT code projects the states on free atoms' orbitals, made orthogonal by Löwdin's method, and our own script averages over energy, so counts and shares are approximate.", "A shell's centre is the mean energy of the middle 80% of its filled states, over all its element's atoms, and its marks are the means around their 10% and 90% points. Its count includes its share of the bonds, so a formally empty shell has one too.", "Energies are from the Fermi level, and states are counted down to −12 eV, or −17 for Al 3p. A shell may have gaps between its marks, so its centre is a mean and needn't be a level. Weight in a distant band can pull a mark far out, and the centre too.", "Densities of states are of both spins, and are converged to about 5%, except beside narrow peaks and in dips. Those at the Fermi level are averaged over about 0.1 eV, so beside a steep edge they take in its tail.", "The rest of the states lies in shells that aren't named, such as most elements' outer s, or in no orbital, as between the atoms. Most metals' empty p shells aren't projected on, so their neighbours' counts and shares take in part of that weight.", "The remaining notes are on the crystal's structure and ground state.", "r²SCAN can give a metal moments that are too large, or that the real one lacks, and can choose the wrong order."], "values": {"filled_shells": {"Mn 3d": {"electrons_per_atom": 5.7, "centre_eV": -3.05, "lower_mark_eV": -5.0, "upper_mark_eV": -1.1}, "Cu 3d": {"electrons_per_atom": 9.7, "centre_eV": -3.72, "lower_mark_eV": -5.0, "upper_mark_eV": -2.6}, "Al 3p": {"electrons_per_atom": 2.7, "centre_eV": -4.27, "lower_mark_eV": -8.2, "upper_mark_eV": -0.8}}, "states_at_the_fermi_level_per_eV_per_atom": 0.29, "mean_states_per_eV_per_atom_in_ranges_from_the_fermi_level": {"−1.5 to 0 eV": 0.33, "−0.3 to 0 eV": 0.28, "0 to 0.3 eV": 0.29, "0 to 1.5 eV": 0.3}, "shares_at_the_fermi_level_percent": {"Al 3p": 34, "Mn 3d": 19, "Cu 3d": 17, "the rest": 30}, "states_at_the_fermi_level_per_eV_per_atom_of_its_element": {"Mn 3d": 0.66, "Cu 3d": 0.083, "Al 3p": 0.29}}, "structure": {"cell": {"a": 5.136, "b": 5.962, "c": 5.585, "alpha": 74.11, "beta": 68.18, "gamma": 80.26}, "sites": [["Mn", "1a", 0, 0, 0], ["Cu", "1d", 0.5, 0, 0], ["Cu", "2i", 0.0976, 0.3469, 0.1601], ["Cu", "2i", 0.2502, 0.0099, 0.49], ["Cu", "2i", 0.3241, 0.3346, 0.6679], ["Al", "2i", 0.1715, 0.6782, 0.3465], ["Al", "2i", 0.4072, 0.6781, 0.8134]], "relaxed_in": "r²SCAN", "starting_structure": "a calculated one from the Alexandria database"}, "ground_state": {"method": "r²SCAN", "program": "our DFT code", "energy_above_hull_meV_per_atom": 67, "magnetic_order": "antiferromagnetic"}, "notes_on_the_results": {"notes": ["Within 1.5 eV of the Fermi level the density of states, per eV and atom and averaged over about 0.1 eV, is highest (0.44) at the lower end of that range. Within 1.5 eV of the Fermi level it is lowest (0.27) at −0.20 eV."]}, "run_times": {"this_property": ["Our DFT code, r²SCAN single point with density of states (24 atoms, 144 k-points, 1,056-point k-mesh for the density of states, spin-polarised): 10 min on 16 vCPUs (Intel Xeon)."]}}